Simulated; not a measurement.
{"formula": "TlPbInF6", "space_group": "Imma", "property": "orbital make-up of the electronic states", "method": {"name": "r²SCAN, with Löwdin's projections of the states", "program": "our DFT code", "known_error": "In our tests on 61 crystals, our DFT code and VASP agreed within 0.05 eV on a centre and 1 point on a share nine times in ten, but another choice of orbitals often changes a share by 10 to 60% of itself, and typically moves a centre by 0.1 eV, or by 0.3 for an early metal's d and 0.7 for a metal's p."}, "notes": ["Our DFT code projects the states on free atoms' orbitals, made orthogonal by Löwdin's method, and our own script averages over energy, so counts and shares are approximate.", "A shell's centre is the mean energy of the middle 80% of its filled states, over all its element's atoms, and its marks are the means around their 10% and 90% points. Its count includes its share of the bonds, so a formally empty shell has one too.", "What a shell has below the lowest energy that is counted, as in the 2s bands of N, O and F, is left out, so its count can be short.", "Energies are from the valence-band top, and states are counted down to −12 eV, or −17 for Tl 6s, Pb 6s and In 5s. A shell may have gaps between its marks, so its centre is a mean and needn't be a level. Weight in a distant band can pull a mark far out, and the centre too.", "The shares of the highest filled and the lowest empty state are means over any states that are degenerate with them. Those within 0.3 eV can differ, since a flatter band nearby can outweigh that state.", "The rest of the states lies in shells that aren't named, such as most elements' outer s, or in no orbital, as between the atoms.", "These states are calculated without spin–orbit coupling, which would split In 5p, Pb 6p and Tl 6p.", "The remaining notes are on the crystal's structure and ground state.", "Without spin–orbit coupling, the gap in r²SCAN of a halide of Tl or Pb is typically about 10% too narrow.", "With spin–orbit coupling a gap in r²SCAN is usually too narrow, so it needn't be nearer the real one than the gap without."], "values": {"filled_shells": {"Tl 6s": {"electrons_per_atom": 1.9, "centre_eV": -1.99, "lower_mark_eV": -3.7, "upper_mark_eV": -0.5}, "Tl 6p": {"electrons_per_atom": 0.3, "centre_eV": -2.54, "lower_mark_eV": -3.7, "upper_mark_eV": -1.3}, "Pb 6s": {"electrons_per_atom": 1.9, "centre_eV": -4.59, "lower_mark_eV": -6.4, "upper_mark_eV": -0.2}, "Pb 6p": {"electrons_per_atom": 0.6, "centre_eV": -3.19, "lower_mark_eV": -4.7, "upper_mark_eV": -2.1}, "In 5s": {"electrons_per_atom": 0.4, "centre_eV": -5.48, "lower_mark_eV": -6.4, "upper_mark_eV": -3.2}, "In 5p": {"electrons_per_atom": 0.6, "centre_eV": -3.93, "lower_mark_eV": -5.9, "upper_mark_eV": -2.5}, "F 2p": {"electrons_per_atom": 5.6, "centre_eV": -2.65, "lower_mark_eV": -4.9, "upper_mark_eV": -1.4}}, "shares_within_0.3_eV_of_the_valence_band_top_percent": {"F 2p": 64, "Pb 6s": 26, "Tl 6s": 8, "Tl 6p": 1, "the rest": 1}, "shares_within_0.3_eV_of_the_conduction_band_bottom_percent": {"Pb 6p": 36, "Tl 6p": 19, "In 5s": 19, "F 2p": 14, "In 5p": 1, "Pb 6s": 1, "the rest": 10}, "shares_of_the_highest_filled_state_percent": {"F 2p": 67, "Pb 6s": 31, "the rest": 1}, "shares_of_the_lowest_empty_state_percent": {"Pb 6p": 43, "In 5s": 16, "Tl 6p": 15, "F 2p": 14, "Tl 6s": 1, "the rest": 11}}, "structure": {"cell": {"a": 7.857, "b": 7.849, "c": 10.728}, "sites": [["Tl", "4e", 0, 0.25, 0.6462], ["Pb", "4c", 0.25, 0.25, 0.25], ["In", "4a", 0, 0, 0], ["F", "4e", 0, 0.25, 0.0736], ["F", "4e", 0, 0.25, 0.38], ["F", "16j", 0.1842, 0.0346, 0.867]], "relaxed_in": "r²SCAN", "starting_structure": "a calculated one from the Alexandria database"}, "ground_state": {"method": "r²SCAN", "program": "our DFT code", "energy_above_hull_meV_per_atom": 69, "magnetic_order": "none"}, "run_times": {"this_property": ["Our DFT code, r²SCAN single point with density of states (18 atoms, 5×5×5 k-mesh, 10×10×10 k-mesh for the density of states): 47 s on 16 vCPUs (Intel Xeon)."]}}